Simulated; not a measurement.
{"formula": "Ni2Si", "space_group": "Pnma", "property": "vacancy", "of": {"defect": "Ni vacancy", "site": ["Ni", "4c", 0.1707, 0.25, 0.56], "charge": 0}, "method": {"name": "r²SCAN supercell, relaxed in a fixed cell", "program": "dft", "known_error": "In 25 pure metals the vacancy's energy was 0.3 eV from the measured one on average and up to 1.1 eV off; no alloy or metallic compound was checked, and of magnetic compounds only two oxides, whose O vacancies were 0.3 and 0.9 eV too high."}, "notes": ["It is in a supercell of 72 atoms that repeats every 9.3 Å.", "In the compound the chemical potential of Ni is at most its element's, and wherever it is lower, the vacancy costs less by as much.", "An element's sites are numbered in the order in which the structure lists them."], "values": {"formation_energy_with_its_atom_put_in_its_element_eV": 1.17, "the_same_with_no_atom_moved_eV": 1.39, "element_as": "ferromagnetic fcc Ni (space group Fm-3m)", "change_of_net_moment_muB": 0.0}, "structure": {"cell": {"a": 4.935, "b": 3.698, "c": 7.006}, "sites": [["Ni", "4c", 0.042, 0.25, 0.2058], ["Ni", "4c", 0.1707, 0.25, 0.56], ["Si", "4c", 0.2102, 0.25, 0.8857]], "relaxed_in": "r²SCAN", "starting_structure": "a measured one from the Crystallography Open Database"}, "ground_state": {"method": "r²SCAN", "program": "dft", "energy_above_hull_meV_per_atom": 0, "magnetic_order": "none"}, "notes_on_the_results": {"notes": ["Of the sites that DFT relaxed, the cheapest is Ni2.", "Relaxing moves the nearest atoms: 5 Si by up to 0.20 Å inwards; 8 Ni by between 0.15 Å inwards and 0.03 Å outwards.", "A learned potential (PET-OMat) gave DFT its first guesses, and found no other low minimum by pushing the atoms around this vacancy. Also relaxed: Ni1, 0.01 eV higher (its largest move is Si's 0.11 Å)."]}, "run_times": {"this_property": ["The learned potential PET-OMat, relaxations of a supercell with a vacancy (71 atoms, 2 defect positions): 24 s on 16 vCPUs (AMD EPYC).", "r²SCAN relaxation in a fixed cell, 3 runs (24 k-points, 4 steps): from 6.2 min (72 atoms) to 12 min (71 atoms) on 16 vCPUs (AMD EPYC), summing to 25 min.", "r²SCAN single point, 9 runs: from 51 s (12 atoms, 1,080 k-points) to 70 min (71 atoms, 180 k-points) on 16 vCPUs, summing to 2.9 h.", "r²SCAN single point (12 atoms, 144 k-points): 12 s on 4 vCPUs (AMD EPYC).", "Together these used 53 vCPU-hours.", "Its runs, timed or not, include those on the perfect crystal, but not any shared ones behind its element's energy."]}}